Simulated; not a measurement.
{"film": "Rh", "face": "Rh(111)", "precursor": "Rh(EtCp)(cod)", "co_reactants": ["O3"], "abbreviations": {"EtCpH": "1-ethylcyclopentadiene, C7H10", "EtCp": "ethylcyclopentadienyl, C7H9", "cod": "1,5-cyclooctadiene, C8H12"}, "about": "A calculated cycle of thermal atomic layer deposition (ALD), in growth on one face of the film itself, so it says nothing of nucleation on another material. Its values are calculated, and use a measurement only where they say so. The precursor and the process may never have been tried, and volatility wasn't calculated. * marks an adsorbed species, (g) a gas and (s) a solid. Formulas show which atoms are joined, and no multiple bonds.", "caveat": "In rev-vdW-DF2's tests of this slab with Cl, CO and an adatom, a finer k-mesh than the energies' moved an energy of adsorption by up to 0.01 eV (0.6%), a wider cell (where the site was the same) by 0.04 eV (2.1%), and more held layers by 0.06 eV (3.0%), where the percentages are of those energies' mean size. The clean slab has no moment in rev-vdW-DF2, but r²SCAN+rVV10 has a magnetic state that is 3 meV an atom lower, which isn't used.", "series": ["Thermal ALD on Rh(111) with O3, in which the metal's precursor changes", "Thermal ALD on Rh(111) from Rh(EtCp)(cod), in which the co-reactant changes", "Thermal ALD from Rh(EtCp)(cod) and O3, in which the film or its face changes"], "conditions": "Rh(EtCp)(cod) at 10 Pa for 2 s, then O3 at 100 Pa for 10 s, each followed by 5 s in vacuum.", "method": {"slab": "The slab was cut from the crystal at rev-vdW-DF2's lattice (a = 3.811 Å), and is 6.6 Å thick, with its lowest 50% of atoms held.", "dft": "Plane-wave PAW DFT in our DFT code. Each adsorbed fragment and each step was calculated alone on a slab about 11 to 14 Å wide. Learned potentials proposed poses and paths, and rev-vdW-DF2 gave the structures and the adsorbates' harmonic vibrations. r²SCAN+rVV10, optB88-vdW and RPBE are single points on those. optB88-vdW is close kin to rev-vdW-DF2, so their agreement shows little. RPBE has no dispersion, and can leave a molecule unbound on those structures, which acts as a false barrier to its landing, so its kinetics means little for bulky precursors.", "network": "The steps were listed by rule: the loss of each ligand, the scissions of small fragments, chosen transfers of H and of ligands, and the ways to volatile products. A step outside that list may be faster. A metal complex or silane that any of our cycles doses is taken only in the pose in which it lands, even where a step makes it on the face. Some have a form that is lower by 0.2 to about 2 eV, so such a step can be far too slow. A larger ligand breaks down only by the one or two routes that a rough search with the learned potential PET-MAD found easiest, and takes H in one order. That choice matters: for one Ru precursor, adding other cycles' carbon fragments cut the growth 7 to 600 times, and the precursor's own deposition thousands of times.", "rates": "Harmonic transition-state theory, on the adsorbates' own modes less a saddle's lowest, with those under 50 cm⁻¹ raised to that, and ideal gases with their full entropy. There's no tunnelling, and equivalent paths count once. Diffusion and a molecule's landing in its adsorbed state are assumed to have no barrier. An atom joins or leaves a solid, with no barrier, as a bare adatom. On a flat face a lone one usually lies well above the solid, so the last ligand may leave more easily at a real step or island. A metal atom can also do so with one of the face's O, as at a kink, and in a further run with one halogen. Either can give etching, which may or may not be real. Where DFT's layers of a compound film's own elements, or of Al or Zn, gather into islands, atoms also pass straight between those and the solids, which can speed etching as well as growth, though a step's values are a lone adatom's. Other atoms first have to leave theirs.", "simulation": "Our own mean-field rate equations, with 15 sites a nm² and nothing fitted to measurements, ran from the clean face for up to 100 cycles. Residues can go on building up for thousands, so even a growth that isn't marked as still changing may later fall, or stop. By-products never return, one with a metal, Si or B but no C or H leaves no faster than its vapour pressure in that functional allows (where it isn't also a reactant, and the calculated solids and 100 Pa of O2 can make it up; RPBE's is often many powers of ten above the others', and can give false etching), and the face keeps its structure. In a cycle, residues stay on top and block the face, and a solid that their chemical potentials favour is only noted. The precursor was also run by itself, on the steps that all its cycles on this face share, and once more with its metal's carbides, nitrides, oxides and phosphides free to grow and one atomic layer of the film within reach. Any carbon of its own can also become graphite, with no barrier, in a third such run, and in no other. In those three its own O, and its N except on a nitride, are crowded as its other fragments are. No other solid has a surface of its own, so the model can miss the growth of an oxide that ends a real window. The cycles ended sooner only where they repeated exactly, or were very slow to integrate. Any others are marked as still changing if their deposit varied by over 5% plus 0.005 atoms a nm² in the last 30, unless they swing. A swing's mean can depend on the time steps. Bare foreign adatoms that are under 1e-20 a site name no solid, unless the face also holds islands of them, or bare carbon chains.", "crowding": "A fragment's binding weakens as in DFT's layers of it, or of one with the same two or more atoms other than H, and steeply beyond the densest, which a small cell can make too sharp for a large ligand. Any other, and NH3, is raised by the layer's spreading pressure times its van der Waals footprint, and if it's volatile by at most its binding. Any attraction in DFT's layers is left out, unless single atoms gather into islands. A gas with a calculated vapour pressure counts as volatile above 1e-4 Pa, a sharp switch that can itself start or stop the growth. Only this cycle's own layers lend their curves, so another cycle on this face may crowd the same fragment differently. A molecule that may lie on top of the layer takes almost no room, so one that evaporates slowly can pile up past a layer. A metal complex's saddle is raised as its reactants are, and any other by the mean of its two sides. There are no hydrogen bonds between unlike species, so NH3 and H2O are hindered too much. In 5678 of our rev-vdW-DF2 calculations of a fragment or a saddle in a layer of another, made after this rule was chosen, the mean rise was 0.52 eV, and 0.80 eV by this rule, whose mean error was 0.50 eV (77% of the rises' mean size). 40% of those layers were of O, CO, Cl or F, and 75% on pure metals. A full layer can jam, since a step's products need their whole size in it, which can give a false lack of growth. Growth can be very sensitive to those sizes: making one residue 7% smaller cut one cycle's a hundredfold, and giving fragments that differ only in H their own sizes, in place of one, moved some onsets by over 200 K, in several functionals alike. The model also assumes that H crowds only H, that bare metal atoms crowd only each other, that a co-reactant's own O, N, halogen, Si, B, Al or Zn species crowd only each other (but for O beside a halide or oxide precursor), and that all the rest crowd each other. In DFT's layers those groups do crowd each other. The assumption stands in for a real layer's defects and for reactions on top of it, so the groups' amounts can add up to more than a real face holds. One further run has a single group. Where a layer was calculated in two cells, and its lone fragment binds more strongly in the wider one than in the narrower, that gain is left out, as is any smaller repulsion."}, "checks_against_measurements": ["This model missed our pass mark against published processes (70% of each outcome right, and temperatures within 50 K, better than guessing their median and 75% in order). So did an earlier version, whose cases guided its changes. It ran at its own doses, on flat faces, and is fitted to no case, but wasn't built blind to any. Growth counted, self-limited or not, at any temperature that the paper tried, unless one foreign solid stayed favoured. The figures are rev-vdW-DF2's. Its new cases are too few for a pass. Of 6 processes that grew the metal, it grew it in 3, but all of those are just old cases with one more dose. In 6 that grew an oxide or a nitride, it grew no metal, but nothing else either. For 7 precursors, its temperatures of decomposition were a mean 219 K from the published ones (42% of the absolute temperature; +162 K with its sign), or 120 K (23%; +40 K) if their carbon can become graphite, against 85 K for guessing their median. Many of the published ones are only upper bounds, and one is disputed. On the old cases, which are no test of the changes, it grew the metal in 19 of the 24 that did (RPBE in 4, and rev-vdW-DF2 in 2 if every adsorbate crowds every other), and wrongly in 3 of the 11 that didn't. It was off by 78 K (16%; +58 K) in 18 lowest reported temperatures of growth, against 47 K for guessing, and by 267 K (50%; +255 K) in 8 of decomposition, or 126 K (24%; +37 K) with graphite, against 86 K. Temperatures outside 50 to 650 °C count as those ends, and without graphite 9 of the 15 precursors didn't decompose below 650 °C. Most of the processes that grew the metal burn the ligands of Ru, Rh or Ir, and none confirms the model's growth from a chloride, or of a silicide or an aluminide.", "Against the tabulated enthalpies of 26 whole reactions of 12 precursors (halides, carbonyls and RuO₄), for each molecule of precursor, the mean absolute error was 1.57 eV (47% of the mean size) in rev-vdW-DF2, 1.59 (47%) in r²SCAN+rVV10, 1.94 (57%) in optB88-vdW and 1.76 (52%) in RPBE. Every one was too far uphill in every method, so the methods' spread doesn't show this error. VASP repeated three of them in all but RPBE, and was a further 0.05 to 0.36 eV uphill (2% to 13% of the error). In rev-vdW-DF2, 93 differences between them of over 0.3 eV (5.1 on average) were 15% off, and 95% had the right sign. So rev-vdW-DF2 missed our pass mark (0.5 eV and 15%). For 3 that burn two precursors' ligands, the mean absolute error was 5.53 eV (8.9% of the mean size) in rev-vdW-DF2, 4.46 (7.1%) in r²SCAN+rVV10, 5.67 (9.1%) in optB88-vdW and 4.88 (7.8%) in RPBE. So rev-vdW-DF2 missed our pass mark (the same).", "Against 15 barriers of small molecules on Ru, Rh, Ir and NiAl, derived from measurements (three are those of functionals that match molecular beams, one of them RPBE), the mean absolute error was 0.41 eV (46% of the mean size) in rev-vdW-DF2, 0.50 (55%) in r²SCAN+rVV10, 0.35 (39%) in optB88-vdW and 0.16 (18%) in RPBE. On average rev-vdW-DF2 put the 7 from the gas 0.56 eV (77%) too low, the 5 splittings on the surface 0.29 eV (31%) too low and the 3 recombinations 0.28 eV (22%) too high. In rev-vdW-DF2, 29 differences between them of over 0.2 eV (0.87 on average) were 58% off, and 86% had the right sign. So rev-vdW-DF2 missed our pass mark (0.2 eV and 25%, with differences under 50% off and 85% right in sign). RPBE met it. Trends between faces are barely tested. No measured case had a halogen, a precursor or a large ligand, or was on Mo or a silicide.", "Against 9 binding energies of H, O and small molecules on Ru, Rh and Ir, derived from measurements, the mean absolute error was 0.33 eV (29% of the mean size) in rev-vdW-DF2, 0.49 (43%) in r²SCAN+rVV10, 0.33 (29%) in optB88-vdW and 0.29 (25%) in RPBE. In rev-vdW-DF2, all of them were too strong. RPBE's error is mostly that of NH₃ and two alkanes, which it binds too weakly or not at all. In rev-vdW-DF2, 7 differences between them of over 0.2 eV (0.61 on average) were 25% off, and 100% had the right sign. So rev-vdW-DF2 missed our pass mark (0.2 eV and 25%, with differences under 50% off and 85% right in sign). Trends between faces are barely tested. No measured case had a halogen, a precursor or a large ligand, or was on Mo or a compound."], "this_network": {"fragments": 128, "steps": {"with a saddle": 217, "with an estimated top": 6, "dropped, since a fragment of theirs falls apart by itself": 1, "left out for want of a value": 2}, "layers": 12, "left_out": ["Rh(EtCp)(cod)* + O* → Rh(EtCp)* + cyclo[CH(O)CH2CH2CHCHCH2CH2CH]*", "CH2* + O* → CH* + OH*"]}, "how_steps_are_given": "Each functional's list is the reaction energy and the barrier (electronic, in eV), and log10 of the rate constant per second at 200, 300 and 400 °C. All are for the bare face, and count from reactants that lie apart, so crowding changes them. A rate is the constant times each reactant's coverage, and a landing's is for one site at its dose's pressure. The bonds and the prefactor are rev-vdW-DF2's, and the prefactor goes with the electronic barrier at 300 °C. The lists of fastest steps rank only scissions, chosen transfers and desorption, and not additions or most other reverse steps, which may be faster.", "cycle": {"simulation": "rev-vdW-DF2's at 300 °C", "outcome": "self-limited growth", "its last cycle's balance for each Rh atom, to two figures, without traces but with side reactions, which an endless supply of gas can make huge": "Rh(EtCp)(cod)(g) + 1.2e+07 O3(g) → Rh(s) + 15 CO2(g) + 0.43 CO(g) + 3.7 H2(g) + 1.8e+07 O2(g) + 6.8 H2O(g)", "route": "One closed route along that cycle's net flows, for one unit of Rh. Others run beside it, so its net reaction needn't be the balance.", "net": {"reaction": "Rh(EtCp)(cod)(g) + 81/2 O3(g) → Rh(s) + 15 CO2(g) + 81/2 O2(g) + 21/2 H2O(g)", "electronic energy, and free energy at 200, 300 and 400 °C with each gas at 1 bar, in eV": {"rev-vdW-DF2": [-136.64, -153.2, -156.8, -160.3], "r²SCAN+rVV10": [-155.69, -172.26, -175.85, -179.35], "optB88-vdW": [-138.73, -155.3, -158.9, -162.4], "RPBE": [-142.63, -159.19, -162.79, -166.29]}, "agreement": "The functionals agree on the sign at 300 °C, where they differ by up to 19.05 eV, or 12% of its mean size.", "by_other_methods": {"about": "Enthalpy at 298 K, partly from measurement. The gases and the solid's free atoms are in each method, in Gaussians, with rev-vdW-DF2's vibrations. The atoms condense by their elements' measured enthalpies of sublimation (CRC Handbook, 2000), and a compound forms from its elements in rev-vdW-DF2. It has no spin–orbit coupling, whose lowering of a heavy atom would put deposition further downhill. No rate or simulation uses it. Against the tabulated enthalpies of 12 reductions of gaseous halides and oxides by H₂, the mean absolute error was 0.46 eV (20% of the mean size) in ωB97M-V, 0.55 (23%) in ωB97M(2) and 0.35 (15%) in CCSD(T). So ωB97M-V missed our pass mark (0.5 eV and 15%). On the 26 reactions by which the slabs' methods were checked, the mean absolute error was 0.72 eV (21% of the mean size) in ωB97M-V, 0.85 (25%) in ωB97M(2) and 0.32 (9.4%) in CCSD(T). On the 3 that burn ligands, the mean absolute error was 1.68 eV (2.7% of the mean size) in ωB97M-V, 1.68 (2.7%) in ωB97M(2) and 0.32 (2.1%) in CCSD(T) (on the 1 that gave a value). No scored case had Rh or Ir.", "enthalpy_at_25_°C_eV": {"CCSD(T)": -151.76, "ωB97M-V": -164.14, "ωB97M(2)": -162.15}}}, "doses": [{"dose": "Rh(EtCp)(cod)", "sum": "Rh(EtCp)(cod)(g) + 13/2 O* → Rh(s) + CCHCHCHCCHC* + 2 CCHCHC* + 13/2 H2O(g)", "steps": [{"step": "Rh(EtCp)(cod)(g) → Rh(EtCp)(cod)*", "rev-vdW-DF2": [-1.56, 0.0, 3.7, 3.6, 3.6], "r²SCAN+rVV10": [-1.96, 0.0, 3.7, 3.6, 3.6], "optB88-vdW": [-1.63, 0.0, 3.7, 3.6, 3.6], "RPBE": [0.37, 0.37, -5.2, -4.4, -3.8]}, {"step": "Rh(EtCp)(cod)* → Rh(cyclo[C(CHCH3)CHCHCHCH])(cod)* + H*", "rev-vdW-DF2": [-1.87, 0.33, 10.4, 10.8, 11.1], "r²SCAN+rVV10": [-2.1, 0.25, 11.3, 11.5, 11.7], "optB88-vdW": [-1.77, 0.48, 8.8, 9.5, 10.0], "RPBE": [-0.56, 0.69, 6.6, 7.6, 8.4], "bonds_at_the_saddle": "C–H 1.43 Å", "log10_prefactor": 13.7}, {"step": "Rh(cyclo[C(CHCH3)CHCHCHCH])(cod)* → Rh(cod)* + cyclo[C(CHCH3)CHCHCHCH]*", "rev-vdW-DF2": [-0.7, 0.05, 12.8, 12.9, 12.9], "r²SCAN+rVV10": [-0.78, 0.04, 12.9, 13.0, 13.0], "optB88-vdW": [-0.7, 0.05, 12.8, 12.9, 13.0], "RPBE": [-1.11, 0.03, 13.0, 13.1, 13.1], "bonds_at_the_saddle": "Rh–C 2.34 Å", "log10_prefactor": 13.3}, {"step": "Rh(cod)* → Rh(cyclo[CH2CH2CHCHCH2CHCHCH])* + H*", "rev-vdW-DF2": [0.12, 0.98, 3.3, 4.9, 6.0], "r²SCAN+rVV10": [0.09, 0.9, 4.1, 5.5, 6.6], "optB88-vdW": [0.18, 1.06, 2.4, 4.2, 5.4], "RPBE": [0.2, 1.36, -0.8, 1.5, 3.2], "bonds_at_the_saddle": "C–H 1.18 Å", "log10_prefactor": 13.5}, {"step": "Rh(cyclo[CH2CH2CHCHCH2CHCHCH])* → Rh* + cyclo[CH2CH2CHCHCH2CHCHCH]*", "note": "Its top is the highest of several saddles.", "rev-vdW-DF2": [0.19, 1.14, 1.4, 3.3, 4.5], "r²SCAN+rVV10": [-0.02, 1.01, 2.8, 4.4, 5.5], "optB88-vdW": [0.3, 1.21, 0.6, 2.6, 4.0], "RPBE": [1.02, 1.96, -7.3, -4.0, -1.6], "bonds_at_the_saddle": "Rh–C 2.02 Å", "log10_prefactor": 13.3}, {"step": "cyclo[CH2CH2CHCHCH2CHCHCH]* → cyclo[CH2CHCHCHCH2CHCHCH]* + H*", "rev-vdW-DF2": [-0.43, 0.4, 9.9, 10.5, 10.9], "r²SCAN+rVV10": [-0.5, 0.38, 10.1, 10.6, 11.0], "optB88-vdW": [-0.34, 0.5, 8.9, 9.6, 10.2], "RPBE": [-0.25, 0.55, 8.4, 9.2, 9.8], "bonds_at_the_saddle": "C–H 1.48 Å", "log10_prefactor": 14.0}, {"step": "cyclo[CH2CHCHCHCH2CHCHCH]* → cyclo[CCHCH2CHCHCHCH2CH]* + H*", "rev-vdW-DF2": [0.06, 0.55, 8.6, 9.4, 10.0], "r²SCAN+rVV10": [0.03, 0.55, 8.5, 9.3, 9.9], "optB88-vdW": [0.13, 0.62, 7.8, 8.7, 9.4], "RPBE": [0.11, 0.61, 7.9, 8.8, 9.5], "bonds_at_the_saddle": "C–H 1.62 Å", "log10_prefactor": 14.2}, {"step": "cyclo[CCHCH2CHCHCHCH2CH]* → cyclo[CCCH2CHCHCHCH2CH]* + H*", "rev-vdW-DF2": [-0.12, 0.45, 9.4, 10.1, 10.5], "r²SCAN+rVV10": [-0.14, 0.46, 9.3, 10.0, 10.4], "optB88-vdW": [-0.06, 0.51, 8.8, 9.5, 10.1], "RPBE": [-0.08, 0.5, 8.9, 9.6, 10.1], "bonds_at_the_saddle": "C–H 1.57 Å", "log10_prefactor": 14.0}, {"step": "cyclo[CCCH2CHCHCHCH2CH]* → cyclo[CCCH2CHCHCCH2CH]* + H*", "rev-vdW-DF2": [-0.08, 0.58, 8.2, 9.0, 9.6], "r²SCAN+rVV10": [-0.11, 0.59, 8.0, 8.9, 9.5], "optB88-vdW": [0.08, 0.73, 6.6, 7.7, 8.5], "RPBE": [0.13, 0.79, 6.0, 7.2, 8.1], "bonds_at_the_saddle": "C–H 1.52 Å", "log10_prefactor": 14.1}, {"step": "cyclo[CCCH2CHCHCCH2CH]* → cyclo[CCCH2CHCHCCHCH]* + H*", "rev-vdW-DF2": [-0.29, 0.53, 9.0, 9.7, 10.3], "r²SCAN+rVV10": [-0.36, 0.49, 9.4, 10.1, 10.6], "optB88-vdW": [-0.18, 0.66, 7.6, 8.6, 9.3], "RPBE": [-0.19, 0.64, 7.9, 8.8, 9.5], "bonds_at_the_saddle": "C–H 1.49 Å", "log10_prefactor": 14.4}, {"step": "cyclo[CCCH2CHCHCCHCH]* → cyclo[CCCHCHCCHCHCH]* + H*", "rev-vdW-DF2": [-0.32, 0.69, 7.0, 8.1, 8.8], "r²SCAN+rVV10": [-0.42, 0.64, 7.4, 8.4, 9.2], "optB88-vdW": [-0.28, 0.76, 6.1, 7.4, 8.3], "RPBE": [-0.28, 0.75, 6.2, 7.5, 8.3], "bonds_at_the_saddle": "C–H 1.48 Å", "log10_prefactor": 14.1}, {"step": "cyclo[CCCHCHCCHCHCH]* → CCHCHCHCCHCHC*", "rev-vdW-DF2": [-0.56, 0.98, 3.1, 4.8, 6.1], "r²SCAN+rVV10": [-0.74, 0.96, 3.2, 4.9, 6.2], "optB88-vdW": [-0.52, 1.02, 2.5, 4.4, 5.7], "RPBE": [-0.53, 1.0, 2.8, 4.6, 5.9], "bonds_at_the_saddle": "C–C 1.95 Å", "log10_prefactor": 13.4}, {"step": "cyclo[C(CHCH3)CHCHCHCH]* → cyclo[C(CHCH2)CHCHCHCH]* + H*", "rev-vdW-DF2": [-0.15, 0.6, 7.4, 8.3, 9.0], "r²SCAN+rVV10": [-0.24, 0.57, 7.7, 8.6, 9.2], "optB88-vdW": [-0.04, 0.71, 6.2, 7.4, 8.2], "RPBE": [0.04, 0.75, 5.9, 7.1, 7.9], "bonds_at_the_saddle": "C–H 1.34 Å", "log10_prefactor": 13.6}, {"step": "cyclo[C(CHCH2)CHCHCHCH]* → cyclo[C(CHCH)CHCHCHCH]* + H*", "rev-vdW-DF2": [0.0, 0.54, 8.7, 9.5, 10.0], "r²SCAN+rVV10": [-0.07, 0.51, 9.0, 9.7, 10.2], "optB88-vdW": [0.11, 0.64, 7.6, 8.5, 9.2], "RPBE": [0.12, 0.66, 7.4, 8.4, 9.1], "bonds_at_the_saddle": "C–H 1.61 Å", "log10_prefactor": 14.2}, {"step": "cyclo[C(CHCH)CHCHCHCH]* → cyclo[C(CHC)CHCHCHCH]* + H*", "rev-vdW-DF2": [0.0, 0.55, 8.5, 9.3, 9.9], "r²SCAN+rVV10": [-0.05, 0.56, 8.4, 9.3, 9.9], "optB88-vdW": [0.05, 0.62, 7.8, 8.8, 9.4], "RPBE": [0.02, 0.59, 8.0, 9.0, 9.6], "bonds_at_the_saddle": "C–H 1.59 Å", "log10_prefactor": 14.2}, {"step": "CCHCHCHCCHCHC* → CHCHCHC* + CCHCHC*", "rev-vdW-DF2": [0.26, 1.37, -0.4, 2.1, 3.9], "r²SCAN+rVV10": [0.2, 1.45, -1.3, 1.3, 3.2], "optB88-vdW": [0.35, 1.34, -0.1, 2.3, 4.1], "RPBE": [0.24, 1.23, 1.1, 3.3, 4.9], "bonds_at_the_saddle": "C–C 1.98 Å", "log10_prefactor": 14.1}, {"step": "cyclo[C(CHC)CHCHCHCH]* → CHCHCHCHCCHC*", "rev-vdW-DF2": [0.27, 1.13, 1.5, 3.5, 4.9], "r²SCAN+rVV10": [0.23, 1.18, 0.9, 3.1, 4.5], "optB88-vdW": [0.34, 1.2, 0.8, 2.9, 4.4], "RPBE": [0.34, 1.2, 0.7, 2.9, 4.4], "bonds_at_the_saddle": "C–C 1.96 Å", "log10_prefactor": 13.5}, {"step": "CHCHCHCHCCHC* → CCHCHCHCCHC* + H*", "rev-vdW-DF2": [-0.17, 0.43, 9.6, 10.3, 10.7], "r²SCAN+rVV10": [-0.29, 0.35, 10.4, 10.9, 11.3], "optB88-vdW": [-0.1, 0.51, 8.8, 9.6, 10.2], "RPBE": [-0.12, 0.49, 9.0, 9.7, 10.3], "bonds_at_the_saddle": "C–H 1.55 Å", "log10_prefactor": 14.0}, {"step": "CHCHCHC* → CCHCHC* + H*", "rev-vdW-DF2": [-0.25, 0.33, 10.8, 11.2, 11.5], "r²SCAN+rVV10": [-0.31, 0.3, 11.0, 11.4, 11.7], "optB88-vdW": [-0.21, 0.38, 10.2, 10.7, 11.1], "RPBE": [-0.23, 0.36, 10.4, 10.9, 11.3], "bonds_at_the_saddle": "C–H 1.57 Å", "log10_prefactor": 14.1}, {"step": "Rh* → Rh(s)", "reaction_energy_eV": {"rev-vdW-DF2": -1.55, "r²SCAN+rVV10": -1.62, "optB88-vdW": -1.47, "RPBE": -1.36}}, {"step": "H* + O* → OH*", "times": "13", "rev-vdW-DF2": [0.29, 1.29, 0.6, 2.9, 4.5], "r²SCAN+rVV10": [0.29, 1.4, -0.6, 1.9, 3.7], "optB88-vdW": [0.25, 1.3, 0.4, 2.8, 4.4], "RPBE": [0.3, 1.27, 0.8, 3.1, 4.7], "bonds_at_the_saddle": "O–H 1.36 Å", "log10_prefactor": 14.2}, {"step": "2 OH* → H2O* + O*", "times": "13/2", "rev-vdW-DF2": [-0.26, 0.11, 12.1, 12.2, 12.2], "r²SCAN+rVV10": [-0.11, 0.26, 10.5, 10.9, 11.1], "optB88-vdW": [-0.26, 0.11, 12.1, 12.2, 12.2], "RPBE": [-0.53, 0.0, 13.0, 13.1, 13.1], "bonds_at_the_saddle": "O–H 1.32 Å, H–O 1.14 Å", "log10_prefactor": 13.2}, {"step": "H2O* → H2O(g)", "times": "13/2", "rev-vdW-DF2": [0.5, 0.5, 10.1, 10.8, 11.3], "r²SCAN+rVV10": [0.64, 0.64, 8.6, 9.6, 10.2], "optB88-vdW": [0.51, 0.51, 10.0, 10.7, 11.2], "RPBE": [0.08, 0.08, 13.0, 13.1, 13.1], "log10_prefactor": 15.2}]}, {"dose": "O3", "sum": "CCHCHCHCCHC* + 2 CCHCHC* + 81/2 O3(g) → 15 CO2(g) + 81/2 O2(g) + 4 H2O(g) + 13/2 O*", "steps": [{"step": "O3(g) → O2* + O*", "times": "81/2", "note": "No minimum was found for O3*, whose pieces stand for it.", "rev-vdW-DF2": [-5.22, 0.0, 5.1, 5.0, 5.0], "r²SCAN+rVV10": [-5.83, 0.0, 5.1, 5.0, 5.0], "optB88-vdW": [-5.32, 0.0, 5.1, 5.0, 5.0], "RPBE": [-4.15, 0.0, 5.1, 5.0, 5.0]}, {"step": "CCHCHCHCCHC* + O* → CCHCCHCHCHCO*", "rev-vdW-DF2": [0.11, 1.67, -4.5, -1.4, 0.7], "r²SCAN+rVV10": [0.18, 1.84, -6.3, -2.9, -0.5], "optB88-vdW": [0.1, 1.68, -4.6, -1.5, 0.7], "RPBE": [0.03, 1.68, -4.6, -1.5, 0.7], "bonds_at_the_saddle": "C–O 1.91 Å", "log10_prefactor": 13.3}, {"step": "CCHCCHCHCHCO* → CHCHCHCCHC* + CO*", "rev-vdW-DF2": [-0.47, 0.75, 6.4, 7.8, 8.7], "r²SCAN+rVV10": [-0.46, 0.83, 5.6, 7.0, 8.1], "optB88-vdW": [-0.41, 0.74, 6.6, 7.9, 8.8], "RPBE": [-0.6, 0.54, 8.6, 9.6, 10.2], "bonds_at_the_saddle": "C–C 1.81 Å", "log10_prefactor": 14.3}, {"step": "CHCHCHCCHC* → CCHCHCCHC* + H*", "rev-vdW-DF2": [-0.27, 0.34, 10.7, 11.1, 11.5], "r²SCAN+rVV10": [-0.34, 0.31, 10.9, 11.4, 11.7], "optB88-vdW": [-0.22, 0.39, 10.1, 10.6, 11.0], "RPBE": [-0.24, 0.37, 10.3, 10.8, 11.2], "bonds_at_the_saddle": "C–H 1.56 Å", "log10_prefactor": 14.1}, {"step": "CCHCHCCHC* + O* → CCHCHC(O)CHC*", "rev-vdW-DF2": [0.36, 1.25, 0.0, 2.3, 4.0], "r²SCAN+rVV10": [0.38, 1.45, -2.2, 0.5, 2.4], "optB88-vdW": [0.33, 1.14, 1.1, 3.2, 4.8], "RPBE": [0.3, 1.11, 1.4, 3.5, 4.9], "bonds_at_the_saddle": "C–O 2.02 Å", "log10_prefactor": 13.2}, {"step": "CCHCHC(O)CHC* → CCHCO* + CHCHC*", "rev-vdW-DF2": [0.11, 0.86, 4.7, 6.3, 7.4], "r²SCAN+rVV10": [0.06, 0.98, 3.4, 5.2, 6.5], "optB88-vdW": [0.14, 0.84, 5.0, 6.5, 7.6], "RPBE": [0.04, 0.66, 6.9, 8.1, 8.9], "bonds_at_the_saddle": "C–C 1.93 Å", "log10_prefactor": 13.9}, {"step": "CCHCHC* + O* → CCHCHCO*", "times": "2", "rev-vdW-DF2": [0.0, 1.73, -4.7, -1.5, 0.8], "r²SCAN+rVV10": [0.07, 1.94, -6.9, -3.3, -0.8], "optB88-vdW": [-0.02, 1.65, -3.8, -0.8, 1.4], "RPBE": [-0.1, 1.61, -3.4, -0.4, 1.7], "bonds_at_the_saddle": "C–O 1.89 Å", "log10_prefactor": 13.8}, {"step": "CCHCHCO* → CHCHC* + CO*", "times": "2", "rev-vdW-DF2": [-0.43, 0.87, 4.9, 6.5, 7.6], "r²SCAN+rVV10": [-0.47, 0.92, 4.3, 6.0, 7.2], "optB88-vdW": [-0.42, 0.87, 4.9, 6.5, 7.6], "RPBE": [-0.56, 0.68, 6.9, 8.1, 9.0], "bonds_at_the_saddle": "C–C 1.80 Å", "log10_prefactor": 14.1}, {"step": "CCHCO* → CHC* + CO*", "rev-vdW-DF2": [-0.61, 0.63, 8.0, 9.1, 9.9], "r²SCAN+rVV10": [-0.65, 0.71, 7.1, 8.4, 9.3], "optB88-vdW": [-0.57, 0.55, 8.8, 9.8, 10.5], "RPBE": [-0.71, 0.41, 10.3, 11.0, 11.6], "bonds_at_the_saddle": "C–C 2.02 Å", "log10_prefactor": 14.7}, {"step": "CHCHC* → CCHC* + H*", "times": "3", "rev-vdW-DF2": [0.23, 0.75, 6.4, 7.6, 8.4], "r²SCAN+rVV10": [0.19, 0.75, 6.4, 7.6, 8.4], "optB88-vdW": [0.32, 0.84, 5.5, 6.8, 7.8], "RPBE": [0.29, 0.81, 5.8, 7.1, 8.0], "bonds_at_the_saddle": "C–H 1.63 Å", "log10_prefactor": 14.2}, {"step": "CCHC* → CHC* + C*", "times": "3", "rev-vdW-DF2": [-0.02, 1.13, 2.1, 4.2, 5.6], "r²SCAN+rVV10": [-0.18, 1.13, 2.2, 4.2, 5.6], "optB88-vdW": [0.04, 1.13, 2.2, 4.2, 5.6], "RPBE": [0.07, 1.18, 1.6, 3.7, 5.2], "bonds_at_the_saddle": "C–C 2.15 Å", "log10_prefactor": 14.1}, {"step": "CHC* + O* → CHCO*", "times": "4", "rev-vdW-DF2": [-0.22, 1.61, -4.2, -1.2, 0.9], "r²SCAN+rVV10": [-0.03, 1.78, -6.0, -2.7, -0.3], "optB88-vdW": [-0.32, 1.57, -3.7, -0.8, 1.3], "RPBE": [-0.56, 1.57, -3.8, -0.9, 1.2], "bonds_at_the_saddle": "C–O 1.90 Å", "log10_prefactor": 13.0}, {"step": "CHCO* → CO* + CH*", "times": "4", "rev-vdW-DF2": [-1.19, 0.24, 11.0, 11.4, 11.7], "r²SCAN+rVV10": [-1.33, 0.2, 11.4, 11.8, 12.0], "optB88-vdW": [-1.13, 0.32, 10.1, 10.7, 11.0], "RPBE": [-1.11, 0.31, 10.2, 10.8, 11.1], "bonds_at_the_saddle": "C–C 1.59 Å", "log10_prefactor": 13.5}, {"step": "O2* → O2(g)", "times": "81/2", "rev-vdW-DF2": [1.7, 1.7, -1.0, 2.1, 4.2], "r²SCAN+rVV10": [1.71, 1.71, -1.1, 2.0, 4.1], "optB88-vdW": [1.73, 1.73, -1.3, 1.8, 3.9], "RPBE": [0.92, 0.92, 7.3, 8.9, 10.0], "log10_prefactor": 17.0}, {"step": "CH* + O* → HCO*", "times": "4", "rev-vdW-DF2": [0.4, 1.68, -4.6, -1.5, 0.7], "r²SCAN+rVV10": [0.52, 1.84, -6.3, -2.9, -0.4], "optB88-vdW": [0.36, 1.69, -4.6, -1.5, 0.7], "RPBE": [0.28, 1.66, -4.4, -1.3, 0.9], "bonds_at_the_saddle": "C–O 1.81 Å", "log10_prefactor": 13.3}, {"step": "HCO* → CO* + H*", "times": "4", "rev-vdW-DF2": [-1.08, 0.34, 10.3, 10.8, 11.2], "r²SCAN+rVV10": [-1.15, 0.31, 10.7, 11.2, 11.5], "optB88-vdW": [-1.01, 0.39, 9.8, 10.4, 10.9], "RPBE": [-1.15, 0.35, 10.2, 10.8, 11.2], "bonds_at_the_saddle": "C–H 1.19 Å", "log10_prefactor": 13.9}, {"step": "C* + O* → CO*", "times": "3", "rev-vdW-DF2": [-0.96, 1.84, -6.1, -2.7, -0.3], "r²SCAN+rVV10": [-0.79, 2.03, -8.2, -4.4, -1.8], "optB88-vdW": [-1.0, 1.84, -6.1, -2.7, -0.3], "RPBE": [-1.24, 1.8, -5.7, -2.4, 0.0], "bonds_at_the_saddle": "C–O 1.86 Å", "log10_prefactor": 13.5}, {"step": "CO* + O* → CO2*", "times": "15", "rev-vdW-DF2": [0.95, 1.43, -2.1, 0.6, 2.5], "r²SCAN+rVV10": [1.12, 1.54, -3.2, -0.3, 1.7], "optB88-vdW": [0.86, 1.39, -1.6, 1.0, 2.9], "RPBE": [0.38, 1.36, -1.2, 1.3, 3.1], "bonds_at_the_saddle": "O–C 1.78 Å", "log10_prefactor": 13.2}, {"step": "CO2* → CO2(g)", "times": "15", "rev-vdW-DF2": [0.17, 0.17, 12.3, 12.4, 12.5], "r²SCAN+rVV10": [0.27, 0.27, 11.3, 11.6, 11.8], "optB88-vdW": [0.23, 0.23, 11.7, 11.9, 12.1], "RPBE": [-0.11, 0.0, 13.0, 13.1, 13.1], "log10_prefactor": 14.0}, {"step": "H* + O* → OH*", "times": "4", "values": "as above"}, {"step": "OH* + H* → H2O*", "times": "4", "rev-vdW-DF2": [0.03, 0.95, 4.0, 5.8, 7.0], "r²SCAN+rVV10": [0.17, 1.14, 2.0, 4.1, 5.5], "optB88-vdW": [-0.01, 0.94, 4.1, 5.8, 7.0], "RPBE": [-0.24, 0.77, 5.9, 7.3, 8.3], "bonds_at_the_saddle": "O–H 1.53 Å", "log10_prefactor": 14.1}, {"step": "H2O* → H2O(g)", "times": "4", "values": "as above"}]}]}, "competing_reactions": {"fastest_steps_of_each_reactant_and_ligand": {"Rh(EtCp)(cod)*": [{"step": "Rh(EtCp)(cod)* → Rh(cyclo[C(CHCH3)CHCHCHCH])(cod)* + H*", "values": "as above"}, {"step": "Rh(EtCp)(cod)* → Rh(cyclo[CH2CH2CHCHCH2CHCHCH])(EtCp)* + H*", "rev-vdW-DF2": [-1.77, 0.65, 7.1, 8.1, 8.8], "r²SCAN+rVV10": [-2.12, 0.65, 7.1, 8.1, 8.8], "optB88-vdW": [-1.59, 0.65, 7.0, 8.0, 8.7], "RPBE": [-0.25, 0.82, 5.3, 6.6, 7.5], "bonds_at_the_saddle": "C–H 1.57 Å", "log10_prefactor": 13.8}, {"step": "Rh(EtCp)(cod)* → Rh(cod)* + (EtCp)*", "note": "Its top isn't a converged saddle, but is held where a learned potential's was.", "rev-vdW-DF2": [-2.12, 0.65, 5.8, 6.9, 7.8], "r²SCAN+rVV10": [-2.32, 0.65, 5.7, 6.9, 7.7], "optB88-vdW": [-2.09, 0.7, 5.2, 6.5, 7.4], "RPBE": [-1.4, 0.75, 4.7, 6.0, 7.0], "log10_prefactor": 12.6}, {"step": "Rh(EtCp)(cod)* → Rh(EtCp)(cod)(g)", "rev-vdW-DF2": [1.56, 1.56, 1.2, 4.0, 6.0], "r²SCAN+rVV10": [1.96, 1.96, -3.0, 0.5, 3.0], "optB88-vdW": [1.63, 1.63, 0.5, 3.5, 5.5], "RPBE": [-0.37, 0.0, 13.0, 13.1, 13.1], "log10_prefactor": 17.8}], "(EtCp)*": [{"step": "(EtCp)* → cyclo[C(CHCH3)CHCHCHCH]* + H*", "rev-vdW-DF2": [-0.46, 0.34, 10.3, 10.8, 11.2], "r²SCAN+rVV10": [-0.56, 0.31, 10.7, 11.1, 11.4], "optB88-vdW": [-0.39, 0.43, 9.4, 10.1, 10.5], "RPBE": [-0.27, 0.48, 8.9, 9.7, 10.2], "bonds_at_the_saddle": "C–H 1.42 Å", "log10_prefactor": 13.8}, {"step": "(EtCp)* + O* → cyclo[C(CHCH3)CHCHCHCH]* + OH*", "rev-vdW-DF2": [-0.17, 1.08, 2.7, 4.5, 5.8], "r²SCAN+rVV10": [-0.27, 1.16, 1.8, 3.8, 5.2], "optB88-vdW": [-0.14, 1.08, 2.7, 4.5, 5.8], "RPBE": [0.03, 1.02, 3.3, 5.0, 6.2], "bonds_at_the_saddle": "C–H 1.44 Å, H–O 1.14 Å", "log10_prefactor": 14.0}], "cod*": [{"step": "cod* → cyclo[CH2CH2CHCHCH2CHCHCH]* + H*", "rev-vdW-DF2": [-0.63, 0.23, 11.5, 11.7, 11.9], "r²SCAN+rVV10": [-0.7, 0.22, 11.5, 11.7, 11.9], "optB88-vdW": [-0.54, 0.31, 10.6, 11.0, 11.3], "RPBE": [-0.46, 0.35, 10.1, 10.6, 11.0], "bonds_at_the_saddle": "C–H 1.33 Å", "log10_prefactor": 13.7}, {"step": "cod* + O* → cyclo[CH2CH2CHCHCH2CHCHCH]* + OH*", "rev-vdW-DF2": [-0.34, 1.02, 3.6, 5.3, 6.5], "r²SCAN+rVV10": [-0.41, 1.09, 2.9, 4.7, 6.0], "optB88-vdW": [-0.29, 1.12, 2.6, 4.4, 5.8], "RPBE": [-0.16, 1.18, 1.9, 3.9, 5.3], "bonds_at_the_saddle": "C–H 1.42 Å, H–O 1.44 Å", "log10_prefactor": 14.3}, {"step": "cod* → cod(g)", "rev-vdW-DF2": [2.06, 2.06, -3.5, 0.4, 3.1], "r²SCAN+rVV10": [2.57, 2.57, -9.0, -4.1, -0.8], "optB88-vdW": [1.95, 1.95, -2.3, 1.3, 3.9], "RPBE": [-0.06, 0.0, 13.0, 13.1, 13.1], "log10_prefactor": 18.5}]}, "the_precursor_alone": {"about": "One dose and purge of the precursor on the clean face at 400 °C, in rev-vdW-DF2's simulation.", "gases_given_off_less_taken_up_per_nm2": {"H2(g)": 8.6, "Rh(EtCp)(cod)(g)": -1.2}, "left_on_each_nm2": {"CCHCHC(C)CHC*": 1.5, "CCHCHCHC*": 0.98, "CCHCHC*": 0.88}, "one_of_its_routes": "Rh(EtCp)(cod)(g) → Rh(s) + CCHCHC(C)CHC* + 2 CCHCHC* + 7 H2(g)", "steps": [{"step": "Rh(EtCp)(cod)(g) → Rh(EtCp)(cod)*", "values": "as above"}, {"step": "Rh(EtCp)(cod)* → Rh(cyclo[C(CHCH3)CHCHCHCH])(cod)* + H*", "values": "as above"}, {"step": "Rh(cyclo[C(CHCH3)CHCHCHCH])(cod)* → Rh(cod)* + cyclo[C(CHCH3)CHCHCHCH]*", "values": "as above"}, {"step": "Rh(cod)* → Rh(cyclo[CH2CH2CHCHCH2CHCHCH])* + H*", "values": "as above"}, {"step": "Rh(cyclo[CH2CH2CHCHCH2CHCHCH])* → Rh* + cyclo[CH2CH2CHCHCH2CHCHCH]*", "values": "as above"}, {"step": "cyclo[CH2CH2CHCHCH2CHCHCH]* → cyclo[CH2CHCHCHCH2CHCHCH]* + H*", "values": "as above"}, {"step": "cyclo[CH2CHCHCHCH2CHCHCH]* → cyclo[CCHCH2CHCHCHCH2CH]* + H*", "values": "as above"}, {"step": "cyclo[CCHCH2CHCHCHCH2CH]* → cyclo[CCCH2CHCHCHCH2CH]* + H*", "values": "as above"}, {"step": "cyclo[CCCH2CHCHCHCH2CH]* → cyclo[CCCH2CHCHCCH2CH]* + H*", "values": "as above"}, {"step": "cyclo[CCCH2CHCHCCH2CH]* → cyclo[CCCH2CHCHCCHCH]* + H*", "values": "as above"}, {"step": "cyclo[CCCH2CHCHCCHCH]* → cyclo[CCCHCHCCHCHCH]* + H*", "values": "as above"}, {"step": "cyclo[CCCHCHCCHCHCH]* → CCHCHCHCCHCHC*", "values": "as above"}, {"step": "cyclo[C(CHCH3)CHCHCHCH]* → cyclo[C(CHCH2)CHCHCHCH]* + H*", "values": "as above"}, {"step": "cyclo[C(CHCH2)CHCHCHCH]* → cyclo[C(CHCH)CHCHCHCH]* + H*", "values": "as above"}, {"step": "cyclo[C(CHCH)CHCHCHCH]* → cyclo[C(CHC)CHCHCHCH]* + H*", "values": "as above"}, {"step": "CCHCHCHCCHCHC* → CHCHCHC* + CCHCHC*", "values": "as above"}, {"step": "cyclo[C(CHC)CHCHCHCH]* → CHCHCHC(CH)CHC*", "rev-vdW-DF2": [0.55, 1.17, 0.9, 3.0, 4.5], "r²SCAN+rVV10": [0.51, 1.19, 0.7, 2.8, 4.3], "optB88-vdW": [0.66, 1.26, -0.1, 2.2, 3.8], "RPBE": [0.67, 1.26, -0.1, 2.2, 3.8], "bonds_at_the_saddle": "C–C 1.99 Å", "log10_prefactor": 13.3}, {"step": "CHCHCHC(CH)CHC* → CCHCHC(CH)CHC* + H*", "rev-vdW-DF2": [-0.14, 0.44, 9.7, 10.4, 10.8], "r²SCAN+rVV10": [-0.21, 0.41, 10.0, 10.6, 11.0], "optB88-vdW": [-0.07, 0.51, 9.0, 9.8, 10.3], "RPBE": [-0.1, 0.49, 9.2, 9.9, 10.5], "bonds_at_the_saddle": "C–H 1.59 Å", "log10_prefactor": 14.2}, {"step": "CCHCHC(CH)CHC* → CCHCHC(C)CHC* + H*", "rev-vdW-DF2": [-0.15, 0.42, 10.3, 10.9, 11.3], "r²SCAN+rVV10": [-0.17, 0.44, 10.0, 10.7, 11.1], "optB88-vdW": [-0.15, 0.42, 10.2, 10.8, 11.3], "RPBE": [-0.29, 0.3, 11.5, 11.9, 12.2], "bonds_at_the_saddle": "C–H 1.59 Å", "log10_prefactor": 14.6}, {"step": "CHCHCHC* → CCHCHC* + H*", "values": "as above"}, {"step": "2 H* → H2*, with no saddle by assumption", "times": "7", "note": "Many starts of H2* fell apart as they relaxed on the learned potential PET-MAD, so the simulation lets it split and rejoin with no saddle, beside any path that has one. DFT didn't test that.", "reaction_energy_eV": {"rev-vdW-DF2": 0.57, "r²SCAN+rVV10": 0.62, "optB88-vdW": 0.53, "RPBE": 0.53}}, {"step": "H2* → H2(g)", "times": "7", "rev-vdW-DF2": [0.47, 0.47, 9.4, 10.2, 10.7], "r²SCAN+rVV10": [0.65, 0.65, 7.4, 8.6, 9.3], "optB88-vdW": [0.39, 0.39, 10.3, 10.9, 11.3], "RPBE": [0.22, 0.22, 12.0, 12.3, 12.6], "log10_prefactor": 14.3}, {"step": "Rh* → Rh(s)", "values": "as above"}]}, "by_thermodynamics": {"about": "Each reactant's most favourable overall reaction by itself or with the film, whatever its rate, among the calculated solids and this network's gases, by rev-vdW-DF2's free energy at 300 °C.", "Rh(EtCp)(cod)": {"reaction": "Rh(EtCp)(cod)(g) → Rh(s) + 39/4 C(s) + 21/4 CH4(g)", "electronic energy, and free energy at 200, 300 and 400 °C with each gas at 1 bar, in eV": {"rev-vdW-DF2": [-5.4, -8.44, -9.0, -9.54], "r²SCAN+rVV10": [-5.55, -8.59, -9.15, -9.69], "optB88-vdW": [-5.59, -8.63, -9.19, -9.73], "RPBE": [-4.87, -7.9, -8.46, -9.0]}, "agreement": "The functionals agree on the sign at 300 °C, where they differ by up to 0.73 eV, or 8% of its mean size."}, "O3": {"reaction": "3/2 Rh(s) + O3(g) → 3/2 RhO2(s)", "electronic energy, and free energy at 200, 300 and 400 °C with each gas at 1 bar, in eV": {"rev-vdW-DF2": [-5.55, -4.43, -4.21, -3.99], "r²SCAN+rVV10": [-6.35, -5.22, -5.01, -4.79], "optB88-vdW": [-5.94, -4.82, -4.6, -4.38], "RPBE": [-4.22, -3.1, -2.88, -2.67]}, "agreement": "The functionals agree on the sign at 300 °C, where they differ by up to 2.13 eV, or 51% of its mean size."}}, "decomposition_in_the_gas": {"method": "Single points in Gaussian bases in our DFT code, on PBE0-D3(BJ) structures, for the single steps that a search with the learned potential OrbMol-v2 found likeliest. Saddles have transition-state theory's rates, and bonds that break without one a ceiling, from rejoining at every collision. The rates are for 10 Pa of the vapour in 100 Pa of N2, and are forward ones alone, so less is lost where the products rejoin. Surfaces, chains and routes of several steps aren't counted, and can be far faster. Against 5 measured rates of silanes' and aluminium alkyls' eliminations at high pressure, the rates were off by a mean factor of 18.1 in ωB97M-V, 19.8 in PBE0-D3(BJ) and 86.0 in r²SCAN-D4. As free-energy barriers, in ωB97M-V, 8 differences between them of over 0.2 eV (0.68 on average) were 29% off, and 100% had the right sign. So ωB97M-V missed our pass mark (tenfold, with differences under 50% off and 85% right in sign). No transition metal's rate was checked, nor the slowing at low pressure. These rates aren't in the simulation.", "Rh(EtCp)(cod)": {"fastest_at_400_°C": "Rh(EtCp)(cod) → Rh(EtCp) + cod", "doubts": ["A cyclic diene can pass its hydrogens to the metal and on to another ligand, or lose them as H2, in several steps, which the total lacks.", "Some of these results are doubtful; see the notes after them."], "log10 of a ceiling on the calculated channels' forward rate per second at 200, 300 and 400 °C": {"ωB97M-V": [-15.5, -9.0, -4.5], "PBE0-D3(BJ)": [-16.2, -10.0, -5.5], "r²SCAN-D4": [-12.9, -7.2, -3.3], "ωB97M(2)": [-18.1, -11.7, -7.0]}, "notes_on_the_results": {"doubts": ["The fastest channel, Rh(EtCp)(cod) → Rh(EtCp) + cod, needs a change of spin, so its real rate may be lower by many powers of ten.", "ωB97M-V's energy of Rh(EtCp)(cod) → Rh(EtCp) + cod is 54 kJ/mol below CCSD(T)'s 402 (both electronic), so the main value is unsure."]}}, "O3": {"fastest_at_400_°C": "O3 → O2 + O", "log10 of a ceiling on the calculated channels' forward rate per second at 200, 300 and 400 °C": {"ωB97M-V": [0.5, 1.8, 2.7], "PBE0-D3(BJ)": [0.5, 1.8, 2.7], "r²SCAN-D4": [-1.4, 0.2, 1.4], "ωB97M(2)": [0.3, 1.6, 2.5], "CCSD(T)": [-1.6, 0.1, 1.3]}}}}, "simulated_growth": {"about": "Simulated every 25 °C. Growth is the metal's atoms a nm² in the last cycle, and counts from 0.15. It's unlimited, as in chemical vapour deposition, if it's over 30 or if a dose of the precursor by itself still deposits over a quarter as much after 200 to 1,900 s of it, on the shared steps, which lack any traps or routes that this cycle's add. That deposit may then still be changing, by tenfold or more. What one reactant deposits otherwise is named at about that share, and etching is a net loss of the metal. Such rates assume an endless supply of gas. Self-limited growth needn't be saturated, since the cycle may clear the residues that stop a reactant by itself. A window is where growth is self-limited, the metal's share of the deposit is within 9 at.% of the film's, the precursor doesn't go on depositing with its residues, and no foreign solid is named. One is named only if it's favoured at the end of every dose (in unlimited growth, of the precursor's), among the elements and the incomplete set of compounds, nearly all binary, that were calculated. The face also has to hold over one atom a nm² of each of its foreign elements, even if only in whole ligands, so a solid may be favoured within a window too. Of several, the one that gains most for each of its atoms is named, though another may be more stable. All four functionals put every checked deposition from a halide, a carbonyl or RuO4 too far uphill, by about half of its enthalpy's mean size, so a lack of growth, or etching, may be false even where they agree.", "doubt": "The precursor's carbon has no sink in the model's main runs, so any that stays shuts the face, and limits the growth by assumption. A lack of deposition by the precursor alone, or a window's upper end, is therefore no sign that it's stable. In the other limit, if its carbon can also become graphite with no barrier, which may be too easy, the precursor alone first goes on depositing at 325 °C in rev-vdW-DF2. Only bare C atoms and chains become graphite, so any other fragments can jam the face, and delay that by over 100 K. RhO2 leaves as fast as its vapour pressure in the model allows at 350 °C in RPBE. That rate is an upper bound, and the pressure can be several powers of ten off, so any etching, onset or end of growth there is unsure. Whether rev-vdW-DF2 has a window rests on which adsorbates are assumed to crowd each other.", "rev-vdW-DF2": {"outcomes": {"50 to 175 °C": "no growth of Rh, with solid RhO2 favoured", "200 to 650 °C": "self-limited growth"}, "°C": [100, 150, 200, 250, 300, 350, 400], "Rh in a cycle": [0, 0, 1.5, 1.4, 1.4, 1.4, 1.5], "Rh from the precursor alone, with no sink for its carbon": [0, 0, 0, 0, 0, 0, 0], "Rh from the precursor alone, if its residues can form solids, and its carbon graphite, with no barrier": [0, 0, 0, 0.0077, 0, 1.5, 2.5], "C left in broken ligands by its first dose": [17, 21, 21, 20, 20, 19, 19], "at_175_°C_where_the_cycles_give_no_growth": {"left_on_each_nm2": {"O*": 16, "RhO(cod)*": 2.3, "CCHC*": 0.22}}}, "r²SCAN+rVV10": {"outcomes": {"50 to 225 °C": "no growth of Rh, with solid RhO2 favoured", "250 to 650 °C": "self-limited growth"}, "°C": [100, 150, 200, 250, 300, 350, 400], "Rh in a cycle": [0, 0, 0, 1.5, 1.4, 1.4, 1.4], "Rh from the precursor alone, with no sink for its carbon": [0, 0, 0, 0, 0, 0, 0], "Rh from the precursor alone, if its residues can form solids, and its carbon graphite, with no barrier": [0, 0, 0, 0, 0, 1.1, 2.0], "C left in broken ligands by its first dose": [17, 22, 22, 21, 20, 20, 19], "at_225_°C_where_the_cycles_give_no_growth": {"left_on_each_nm2": {"O*": 16, "RhO(cod)*": 2.2, "CCHC*": 0.48}}}, "optB88-vdW": {"outcomes": {"50 to 200 °C": "no growth of Rh, with solid RhO2 favoured", "225 to 650 °C": "self-limited growth"}, "°C": [100, 150, 200, 250, 300, 350, 400], "Rh in a cycle": [0, 0, 0, 1.5, 1.4, 1.5, 1.6], "Rh from the precursor alone, with no sink for its carbon": [0.017, 0, 0, 0, 0, 0, 0], "Rh from the precursor alone, if its residues can form solids, and its carbon graphite, with no barrier": [0.017, 0, 0, 0, 0, 1.3, 2.7], "C left in broken ligands by its first dose": [17, 19, 21, 20, 20, 19, 19], "at_200_°C_where_the_cycles_give_no_growth": {"left_on_each_nm2": {"O*": 16, "RhO(cod)*": 2.4, "CCHC*": 0.17}}}, "RPBE": {"outcomes": {"50 to 350 °C": "no growth of Rh, with solid RhO2 favoured", "375 to 425 °C": "no growth of Rh", "450 to 650 °C": "etching"}, "°C": [100, 150, 200, 250, 300, 350, 400], "Rh in a cycle": [0, 0, 0, 0, 0, -0.068, -0.13], "Rh from the precursor alone, with no sink for its carbon": [0, 0, 0, 0, 0, 0, 0], "Rh from the precursor alone, if its residues can form solids, and its carbon graphite, with no barrier": [0, 0, 0, 0, 0, 0, 0], "C left in broken ligands by its first dose": [0, 0, 0, 0, 0, 0, 0], "at_400_°C_where_the_cycles_give_no_growth": {"left_on_each_nm2": {"O*": 7.9}}}, "rev-vdW-DF2, if every adsorbate crowds every other": {"50 to 250 °C": "no growth of Rh, with solid RhO2 favoured", "275 to 300 °C": "no growth of Rh, with solid C favoured", "325 to 550 °C": "self-limited growth, with solid C favoured", "575 to 600 °C": "self-limited growth", "625 to 650 °C": "self-limited growth, with solid C favoured"}}, "one_simulated_cycle": {"about": "Cycle 3 of rev-vdW-DF2's simulation at 300 °C, on each nm². Only the largest amounts are given.", "doses": [{"dose": "Rh(EtCp)(cod)", "gases_given_off_less_taken_up": {"H2O(g)": 5.2, "H2(g)": 4.7, "CO2(g)": 2.2, "Rh(EtCp)(cod)(g)": -1.4, "CO(g)": 0.58}, "left_after_its_purge": {"O*": 3.7, "CCHCHC*": 1.4, "CCHC*": 1.0, "CCHCHCHC*": 0.88, "CCHCHCHCCHC*": 0.29, "CCHCCHC*": 0.18}}, {"dose": "O3", "gases_given_off_less_taken_up": {"O2(g)": 24000000, "O3(g)": -16000000, "CO2(g)": 18, "H2O(g)": 3.9, "H2(g)": 0.36}, "left_after_its_purge": {"O*": 14}}]}, "simulated_window_up_to_400_°C": {"rev-vdW-DF2": "200 to 400 °C", "r²SCAN+rVV10": "250 to 400 °C", "optB88-vdW": "225 to 400 °C", "RPBE": "none", "agreement": "The functionals disagree on whether there is one.", "rev-vdW-DF2, if every adsorbate crowds every other": "none", "rev-vdW-DF2, if the steps whose tops weren't found have no barrier": "200 to 400 °C", "what the precursor's own deposition leaves of each window if its carbon can also become graphite with no barrier": {"rev-vdW-DF2": "200 to 300 °C", "r²SCAN+rVV10": "250 to 325 °C", "optB88-vdW": "225 to 325 °C"}, "caveat": "Within rev-vdW-DF2's window, a long dose of the precursor by itself favours solid C. It might go on decomposing on that solid, which the model can't show, so a real window may end far lower.", "solids_within_a_cycle": "At 300 °C rev-vdW-DF2 favours solid C after Rh(EtCp)(cod), by 0.74 eV an atom; and RhO2 after O3, by 1.18 eV an atom. The model keeps such atoms on top, for another dose to remove, so a real film may be less pure, or that solid."}}